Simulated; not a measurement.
{"material": "amorphous Ga₀.₇Al₀.₃O₀.₉₁N₀.₃₉ on GaN", "family": "amorphous insulators on GaN and silicon carbide", "design": {"channel": "GaN", "host": "Ga", "guest": "Al", "share": 0.3, "nitrogen": 0.3}, "what": "one cell of amorphous Ga₀.₇Al₀.₃O₀.₉₁N₀.₃₉", "formula": "Al17Ga39N22O51", "method": "Quenched from the melt with the learned potential PET-MAD, which also gave the vibrations, and relaxed with its cell in r²SCAN (our DFT code). The gap with vibrations is from one snapshot, so its difference from the gap at rest is noisy. A gap is at Γ. It passes over one filled level for every 20 anions, and up to as many empty ones that are spread over fewer than ten atoms. The optical permittivity is from r²SCAN in VASP.", "check_against_measurements": {"summary": "Barriers for holes were compared with 18 photoemission values from three groups, mostly of simple oxides on GaN. A change of insulator within one group's values was 0.63 eV off, against 1.03 eV for predicting no change, but among the metal oxides alone it was hardly better than predicting no change. Barriers for electrons failed the same check (1.6 eV off, no better than no change), and oxynitrides, the interface's own dipole and the other properties are unchecked.", "properties": {"barrier for holes": {"bar": "missed, with an error in a change of 0.63 eV, where 0.5 was allowed and predicting no change gives 1.03", "least_change_taken_as_resolved": "0.65 eV"}}, "failed": {"barrier for electrons": "an error in a change of 1.63 eV, against a bar of 0.50 and 1.60 for predicting no change"}}, "known_limit": "Against 12 measured cases on GaN and SiC, ten of this method's conduction edges were within about 0.8 eV, as often high as low. MgO's was about 3 eV too low, and that of an oxide of Al and Ti 1.5 eV too high. So a change in the barrier for electrons between insulators was no better than predicting none.", "caveats": ["By our own rule, a cell is partly crystallised if its cations' strongest Bragg peak is over half a perfect crystal's. Glassy ones have 0.15 to 0.4 of it, and some lie between.", "The hybrid's gaps of these glasses can miss those of real films by about 2 eV either way. Silica's is 9.9 eV against a measured 8.9 (Afanas'ev and Stesmans, 2000), and MgO's barriers on GaN are 2.3 eV for holes and 0.1 for electrons, against a measured 1.2 and 2.8 (Supardan and colleagues, 2019)."], "quench_ps": 14.7, "partly_crystallised": false, "density_g_cm3": 4.226, "optical_permittivity_zz": 3.638, "gap_ev": {"r2scan": 2.489, "hse06": 3.437, "dielectric_dependent_pbe0": 4.379, "dielectric_dependent_pbe0_with_vibrations": 3.975}, "cations": {"Al": {"anions_around": 4.176, "median_bond_angstrom": 1.793}, "Ga": {"anions_around": 4.026, "median_bond_angstrom": 1.905}}, "largest_force_left_ev_angstrom": 0.017, "structure_from_learned_potential": {"lattice_angstrom": [[11.926, 0.0, 0.0], [0.0, 11.926, 0.0], [0.0, 0.0, 11.926]], "sites_fractional": [["O", 0.2848, 0.1516, 0.5234], ["O", 0.171, 0.4358, 0.2444], ["O", 0.3775, 0.9394, 0.9625], ["O", 0.0035, 0.7921, 0.7292], ["Al", 0.7448, 0.3823, 0.0183], ["O", 0.2554, 0.3014, 0.8502], ["O", 0.8154, 0.5025, 0.499], ["Ga", 0.8765, 0.6688, 0.2321], ["O", 0.8421, 0.1815, 0.7137], ["Al", 0.1388, 0.5865, 0.8941], ["Ga", 0.8598, 0.3638, 0.2616], ["Ga", 0.6809, 0.4938, 0.425], ["Ga", 0.7298, 0.6094, 0.0105], ["Ga", 0.1418, 0.5887, 0.2721], ["Al", 0.268, 0.8186, 0.7068], ["Al", 0.2266, 0.4614, 0.107], ["N", 0.7764, 0.918, 0.7369], ["O", 0.4243, 0.1726, 0.0337], ["Al", 0.3636, 0.6176, 0.7311], ["Ga", 0.4975, 0.9236, 0.2657], ["O", 0.3043, 0.924, 0.6128], ["O", 0.9917, 0.5882, 0.5698], ["O", 0.3791, 0.7528, 0.4558], ["N", 0.739, 0.678, 0.1503], ["Al", 0.1146, 0.3531, 0.3582], ["Ga", 0.6087, 0.6683, 0.2541], ["O", 0.5658, 0.7662, 0.6333], ["Ga", 0.3536, 0.2991, 0.9805], ["O", 0.4816, 0.5953, 0.2066], ["O", 0.5661, 0.0096, 0.6216], ["N", 0.2352, 0.6278, 0.1407], ["Al", 0.2767, 0.0105, 0.8787], ["O", 0.8048, 0.7508, 0.5987], ["O", 0.1673, 0.6436, 0.4064], ["Ga", 0.8747, 0.57, 0.8311], ["Ga", 0.6098, 0.2539, 0.8845], ["O", 0.971, 0.3823, 0.3592], ["N", 0.7216, 0.647, 0.848], ["N", 0.3595, 0.0914, 0.7687], ["O", 0.3948, 0.329, 0.6198], ["Al", 0.3035, 0.2966, 0.5032], ["Ga", 0.3328, 0.8979, 0.4617], ["O", 0.1972, 0.9007, 0.8106], ["O", 0.8277, 0.0981, 0.9426], ["N", 0.7127, 0.3691, 0.8609], ["O", 0.1912, 0.065, 0.9772], ["Ga", 0.8673, 0.6527, 0.4959], ["O", 0.2774, 0.5671, 0.8482], ["Ga", 0.6391, 0.5114, 0.787], ["N", 0.406, 0.5714, 0.5835], ["N", 0.0074, 0.6108, 0.1739], ["O", 0.8407, 0.9377, 0.154], ["Ga", 0.8525, 0.9604, 0.0062], ["O", 0.4574, 0.9802, 0.4082], ["Ga", 0.5222, 0.2765, 0.3667], ["O", 0.6179, 0.4656, 0.6459], ["O", 0.4868, 0.5573, 0.8153], ["Ga", 0.4044, 0.5571, 0.945], ["O", 0.555, 0.8857, 0.8406], ["N", 0.8539, 0.5165, 0.9768], ["Ga", 0.0803, 0.9883, 0.5112], ["Ga", 0.725, 0.8409, 0.1392], ["Ga", 0.2753, 0.638, 0.51], ["O", 0.3689, 0.2588, 0.3735], ["N", 0.6276, 0.6485, 0.4126], ["O", 0.4372, 0.7032, 0.0032], ["Ga", 0.7719, 0.0691, 0.7924], ["Ga", 0.9728, 0.4849, 0.0705], ["O", 0.1936, 0.3829, 0.4766], ["N", 0.622, 0.8324, 0.2585], ["Ga", 0.3778, 0.0271, 0.0982], ["Ga", 0.5115, 0.6818, 0.5194], ["O", 0.1388, 0.2135, 0.313], ["Ga", 0.3702, 0.7079, 0.1546], ["N", 0.8608, 0.7361, 0.3662], ["Ga", 0.9288, 0.2078, 0.0078], ["Ga", 0.5102, 0.4517, 0.1444], ["O", 0.9941, 0.9329, 0.941], ["Al", 0.8947, 0.8572, 0.6468], ["Ga", 0.6977, 0.8079, 0.8344], ["Ga", 0.8497, 0.3253, 0.7893], ["N", 0.2147, 0.6873, 0.6528], ["O", 0.0232, 0.1207, 0.0996], ["O", 0.9888, 0.323, 0.6133], ["N", 0.3781, 0.4426, 0.0514], ["Ga", 0.1196, 0.3334, 0.9181], ["O", 0.6063, 0.1631, 0.416], ["O", 0.6349, 0.4817, 0.0543], ["Al", 0.5792, 0.0368, 0.4767], ["Ga", 0.7212, 0.8029, 0.3876], ["O", 0.8578, 0.4648, 0.7189], ["Al", 0.4411, 0.8162, 0.9063], ["Ga", 0.2678, 0.1247, 0.3604], ["O", 0.7281, 0.4319, 0.2897], ["N", 0.9891, 0.264, 0.864], ["O", 0.3771, 0.7612, 0.7857], ["Ga", 0.51, 0.0214, 0.7624], ["N", 0.1124, 0.8756, 0.1402], ["Ga", 0.1609, 0.1805, 0.1594], ["N", 0.094, 0.0731, 0.6478], ["O", 0.9548, 0.9138, 0.529], ["N", 0.2689, 0.0727, 0.2033], ["O", 0.5467, 0.4086, 0.4462], ["O", 0.032, 0.5817, 0.792], ["O", 0.2062, 0.2953, 0.0655], ["N", 0.3671, 0.8587, 0.2045], ["O", 0.6513, 0.2477, 0.0379], ["Al", 0.0669, 0.6612, 0.671], ["Al", 0.0676, 0.8401, 0.8548], ["Al", 0.4913, 0.442, 0.5827], ["O", 0.6225, 0.1145, 0.8201], ["Ga", 0.2506, 0.0696, 0.6475], ["N", 0.8785, 0.3346, 0.1042], ["N", 0.2001, 0.9679, 0.4019], ["O", 0.7391, 0.8564, 0.9775], ["O", 0.1069, 0.7246, 0.9402], ["O", 0.5239, 0.05, 0.1706], ["N", 0.1136, 0.4738, 0.994], ["O", 0.5271, 0.3094, 0.2125], ["O", 0.6865, 0.9282, 0.4704], ["Al", 0.9262, 0.4495, 0.5852], ["Al", 0.0849, 0.992, 0.0482], ["O", 0.4691, 0.3085, 0.8591], ["Ga", 0.1121, 0.7275, 0.1003], ["Al", 0.5446, 0.1907, 0.1222], ["Ga", 0.371, 0.2539, 0.755], ["Ga", 0.004, 0.1932, 0.6905], ["Ga", 0.2177, 0.9194, 0.2441], ["Ga", 0.6681, 0.8743, 0.6168]]}, "structure_after_r2scan": {"lattice_angstrom": [[11.858, 0.016, 0.057], [0.016, 11.737, 0.016], [0.057, 0.016, 12.147]], "sites_fractional": [["O", 0.28, 0.1512, 0.5232], ["O", 0.1754, 0.4348, 0.2431], ["O", 0.3768, 0.9384, 0.9608], ["O", 0.0018, 0.7908, 0.7346], ["Al", 0.7438, 0.3832, 0.0188], ["O", 0.2551, 0.3008, 0.8518], ["O", 0.817, 0.5029, 0.5008], ["Ga", 0.8768, 0.6688, 0.2339], ["O", 0.8424, 0.1841, 0.7144], ["Al", 0.1391, 0.5855, 0.8943], ["Ga", 0.86, 0.3627, 0.2578], ["Ga", 0.6839, 0.4933, 0.4254], ["Ga", 0.7304, 0.6133, 0.0111], ["Ga", 0.145, 0.5898, 0.2711], ["Al", 0.2668, 0.8189, 0.7059], ["Al", 0.2271, 0.4605, 0.1062], ["N", 0.7766, 0.9182, 0.7368], ["O", 0.4246, 0.1701, 0.0345], ["Al", 0.3651, 0.6161, 0.73], ["Ga", 0.4965, 0.9252, 0.2681], ["O", 0.3017, 0.923, 0.6102], ["O", 0.992, 0.5906, 0.5736], ["O", 0.3777, 0.7496, 0.4522], ["N", 0.7403, 0.6791, 0.1512], ["Al", 0.1164, 0.3549, 0.3569], ["Ga", 0.6098, 0.6667, 0.255], ["O", 0.5625, 0.7665, 0.6289], ["Ga", 0.3529, 0.2964, 0.9801], ["O", 0.4814, 0.5969, 0.2056], ["O", 0.5673, 0.0124, 0.6203], ["N", 0.2363, 0.6292, 0.1402], ["Al", 0.2762, 0.0111, 0.8789], ["O", 0.8048, 0.7508, 0.5994], ["O", 0.1677, 0.6406, 0.4055], ["Ga", 0.876, 0.5715, 0.8332], ["Ga", 0.609, 0.2528, 0.8881], ["O", 0.9722, 0.3828, 0.3504], ["N", 0.7218, 0.6479, 0.8494], ["N", 0.3582, 0.0902, 0.7672], ["O", 0.3942, 0.326, 0.6201], ["Al", 0.3042, 0.2966, 0.5031], ["Ga", 0.332, 0.8968, 0.4621], ["O", 0.1958, 0.901, 0.81], ["O", 0.8256, 0.1015, 0.9397], ["N", 0.7128, 0.3695, 0.8651], ["O", 0.1888, 0.0653, 0.9755], ["Ga", 0.8713, 0.656, 0.4949], ["O", 0.2779, 0.5664, 0.8473], ["Ga", 0.6409, 0.5094, 0.7879], ["N", 0.407, 0.569, 0.5846], ["N", 0.0082, 0.6103, 0.1756], ["O", 0.8367, 0.9456, 0.1507], ["Ga", 0.8482, 0.9629, 0.0047], ["O", 0.4574, 0.9799, 0.4093], ["Ga", 0.5243, 0.2777, 0.3647], ["O", 0.619, 0.4575, 0.6513], ["O", 0.4877, 0.5569, 0.8139], ["Ga", 0.4049, 0.5555, 0.9417], ["O", 0.5551, 0.8852, 0.8372], ["N", 0.8557, 0.5197, 0.9771], ["Ga", 0.0826, 0.9879, 0.5103], ["Ga", 0.7234, 0.844, 0.1412], ["Ga", 0.2739, 0.6335, 0.5102], ["O", 0.3707, 0.2572, 0.3756], ["N", 0.6277, 0.6484, 0.4115], ["O", 0.4383, 0.703, 0.0002], ["Ga", 0.7714, 0.0703, 0.7918], ["Ga", 0.9728, 0.4868, 0.0711], ["O", 0.1959, 0.3862, 0.4726], ["N", 0.6219, 0.833, 0.2605], ["Ga", 0.3775, 0.0203, 0.0996], ["Ga", 0.51, 0.681, 0.5173], ["O", 0.1382, 0.2126, 0.3143], ["Ga", 0.3721, 0.7098, 0.1498], ["N", 0.8614, 0.7371, 0.3657], ["Ga", 0.928, 0.2094, 0.0074], ["Ga", 0.5083, 0.4529, 0.1416], ["O", 0.9918, 0.9331, 0.9434], ["Al", 0.8961, 0.8561, 0.6498], ["Ga", 0.6986, 0.8096, 0.8361], ["Ga", 0.8493, 0.3257, 0.7942], ["N", 0.2158, 0.6852, 0.6521], ["O", 0.0214, 0.123, 0.1005], ["O", 0.9929, 0.3253, 0.612], ["N", 0.3785, 0.4419, 0.049], ["Ga", 0.1194, 0.3319, 0.9209], ["O", 0.6089, 0.1623, 0.4122], ["O", 0.6349, 0.4845, 0.055], ["Al", 0.5799, 0.0366, 0.477], ["Ga", 0.7191, 0.802, 0.3871], ["O", 0.8564, 0.466, 0.7218], ["Al", 0.4407, 0.8152, 0.9026], ["Ga", 0.2678, 0.124, 0.3595], ["O", 0.7291, 0.4322, 0.2914], ["N", 0.9882, 0.2657, 0.8656], ["O", 0.3761, 0.762, 0.7841], ["Ga", 0.5101, 0.0216, 0.7588], ["N", 0.1104, 0.8768, 0.1414], ["Ga", 0.159, 0.1816, 0.1625], ["N", 0.0926, 0.071, 0.6466], ["O", 0.9599, 0.9073, 0.5323], ["N", 0.2689, 0.0739, 0.2031], ["O", 0.5494, 0.4071, 0.4497], ["O", 0.0342, 0.578, 0.7931], ["O", 0.2053, 0.2939, 0.0651], ["N", 0.3682, 0.8626, 0.1993], ["O", 0.6494, 0.2483, 0.0384], ["Al", 0.0675, 0.6601, 0.6744], ["Al", 0.0664, 0.8408, 0.8568], ["Al", 0.4945, 0.4386, 0.5851], ["O", 0.6216, 0.1147, 0.8189], ["Ga", 0.2504, 0.0705, 0.648], ["N", 0.8764, 0.3361, 0.1034], ["N", 0.2008, 0.9668, 0.4007], ["O", 0.7355, 0.8565, 0.9791], ["O", 0.1043, 0.7242, 0.9418], ["O", 0.5247, 0.0495, 0.1718], ["N", 0.1143, 0.4744, 0.9955], ["O", 0.5257, 0.3107, 0.2125], ["O", 0.688, 0.9274, 0.4717], ["Al", 0.9241, 0.4519, 0.5904], ["Al", 0.0831, 0.9931, 0.0482], ["O", 0.4686, 0.3077, 0.8593], ["Ga", 0.1114, 0.7275, 0.0996], ["Al", 0.543, 0.1904, 0.1228], ["Ga", 0.371, 0.255, 0.7563], ["Ga", 0.0032, 0.1937, 0.6879], ["Ga", 0.2155, 0.9202, 0.244], ["Ga", 0.6704, 0.8716, 0.6161]]}, "run_times": ["r²SCAN and HSE06 on the channel's crystal in our DFT code (4 atoms): 11 s on 16 vCPUs (Intel Xeon).", "melt, quench and vibrations of the glass with PET-MAD, 6 runs (129 atoms): 3,050 to 4,004 s each on 4 vCPUs (AMD EPYC).", "r²SCAN relaxation of the glass in our DFT code, 6 runs (129 atoms): 147 to 541 s each on 16 vCPUs (AMD EPYC, Intel Xeon).", "levels of the glass in our DFT code, once with HSE06 and twice with dielectric-dependent PBE0, 6 runs (129 atoms): 323 to 1,130 s each on 16 vCPUs (AMD EPYC, Intel Xeon).", "melt and quench of the insulator on the channel with PET-MAD, 10 runs (314 atoms): 800 to 1,915 s each on 16 vCPUs (AMD EPYC, Intel Xeon).", "r²SCAN relaxation of the stack in our DFT code, 10 runs (404 atoms): 433 to 1,512 s each on 16 vCPUs (Intel Xeon)."]}